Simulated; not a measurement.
{"formula": "AgCuF3", "space_group": "C2/m", "property": "a calculation that gave no result", "of": {"calculation": "magnetocrystalline anisotropy", "settings": {"functional": "r2SCAN", "self-consistent": false}}, "method": {"name": "magnetocrystalline anisotropy, for the crystal as relaxed in r²SCAN+U (U = 3 eV on Cu)", "program": "dft"}, "notes": ["The remaining notes are on the crystal's structure and ground state.", "In our tests on five chlorides and bromides, the gap in r²SCAN with a U was up to 1.5 eV too narrow. We have tested no fluoride, whose gap may be several eV too narrow.", "r²SCAN+U can choose the wrong magnetic order, or give one to a crystal that really has none.", "Where Cu is beyond divalent, the gap and the moments can be false: r²SCAN with a U gave both to LaCuO₃, whose films are paramagnetic metals (Wang et al., arXiv:2504.07369, 2025)."], "structure": {"cell": {"a": 10.542, "b": 3.888, "c": 6.436, "beta": 103.32}, "sites": [["Ag", "4i", 0.1157, 0, 0.4177], ["Cu", "4i", 0.3716, 0, 0.0816], ["F", "4i", 0.1453, 0, 0.9287], ["F", "4i", 0.3462, 0, 0.361], ["F", "4i", 0.41, 0, 0.8081]], "relaxed_in": "r²SCAN+U (U = 3 eV on Cu)", "starting_structure": "a calculated one from the Alexandria database"}, "ground_state": {"method": "r²SCAN+U", "program": "dft", "energy_above_hull_meV_per_atom": 15, "magnetic_order": "antiferromagnetic"}, "notes_on_the_results": {"notes": ["The anisotropy is not settled, since second variation couldn't be solved, and self-consistent runs alone aren't made for an order of so low a symmetry. The finest k-mesh has 36 points, with a smearing of 0.05 eV.", "The remaining notes are on the crystal's structure and ground state.", "Another structure of this formula, one from the Materials Project in space group P-1, lies 15 meV per atom below the crystal."]}, "run_times": {"this_calculation": ["r²SCAN single point with force-theorem magnetic anisotropy, stopped by an error (20 atoms, 36 k-points, spin-polarised): 38 s on 16 vCPUs (Intel Xeon).", "r²SCAN single point (20 atoms, 36 k-points, spin-polarised): 10 s on 16 vCPUs (AMD EPYC).", "pymatgen, Ewald sums of magnetic dipoles: 2 s on 4 vCPUs (Intel Xeon).", "Together these used 13 vCPU-minutes."]}}